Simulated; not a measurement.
{"formula": "BaAgSbSe3", "space_group": "C2/c", "property": "electric field gradients and quadrupole couplings", "method": {"name": "r²SCAN+rVV10", "program": "dft", "known_error": "In our tests on 74 crystals, 83 quadrupole couplings of various elements lay typically 10% from the measured ones, and within 25% four times in five, though small ones can be far off."}, "notes": ["The gradients are for atoms at rest. Vzz is the tensor's principal value of largest size. A coupling is the size of eQVzz/h, for the isotope's tabulated quadrupole moment Q (Stone, IAEA, INDC(NDS)-0833, 2021). A site's number counts its element's sites in the structure's order.", "Spin–orbit coupling is left out, which can move the gradients at and beside Sb. In our tests it moved some heavy elements' by next to nothing, and Bi's in Bi₂Se₃ by over half.", "The remaining notes are on the crystal's structure and ground state.", "r²SCAN+rVV10 puts Cu's and Ag's filled d levels too high, so such a compound's gap is typically 0.6 to 1.1 eV too narrow, and can close."], "caution": "Some of these results are doubtful; see the notes after them.", "values": {"sites": {"Ag1": {"Vzz_1e21_V_per_m2": -10.6, "asymmetry": 0.65}, "Ag2": {"Vzz_1e21_V_per_m2": -14.8, "asymmetry": 0.25}, "Ba": {"Vzz_1e21_V_per_m2": -2.57, "asymmetry": 0.91, "isotope": "137Ba", "quadrupole_coupling_size_MHz": 14.7, "highest_NQR_line_MHz": 8.3}, "Sb": {"Vzz_1e21_V_per_m2": -22.4, "asymmetry": 0.23, "Vzz_axis": "at 57° to its shortest bond (to Se)", "isotope": "121Sb", "quadrupole_coupling_size_MHz": 294, "highest_NQR_line_MHz": 87.2}, "Se1": {"Vzz_1e21_V_per_m2": 29.4, "asymmetry": 0.63}, "Se2": {"Vzz_1e21_V_per_m2": 33.8, "asymmetry": 0.16}, "Se3": {"Vzz_1e21_V_per_m2": -22.4, "asymmetry": 0.93}}}, "structure": {"cell": {"a": 9.806, "b": 8.183, "c": 17.863, "beta": 101.87}, "sites": [["Ag", "4e", 0, 0.0575, 0.25], ["Ag", "4e", 0, 0.6952, 0.25], ["Ba", "8f", 0.1725, 0.3762, 0.1102], ["Sb", "8f", 0.1735, 0.1509, 0.5782], ["Se", "8f", 0.0216, 0.041, 0.3969], ["Se", "8f", 0.1325, 0.4382, 0.9169], ["Se", "8f", 0.2392, 0.2758, 0.716]], "relaxed_in": "r²SCAN+rVV10", "starting_structure": "a guess, made by putting other elements into another crystal's structure, and relaxing or resizing it with learned potentials"}, "ground_state": {"method": "r²SCAN+rVV10", "program": "dft", "energy_above_hull_meV_per_atom": 6, "magnetic_order": "none"}, "notes_on_the_results": {"notes": ["By Löwdin's projections, Sb's p orbital along the axis of Vzz holds 1.04 electrons, and the two across it 0.79 each on average. These counts move charge from anions to cations, so they compare only between sites with like neighbours, and to about 0.03 electron. In our tests such counts followed large changes of a gradient, but not always those of about 10%.", "Where the asymmetry is near 1, Vzz's sign and axis say little."]}, "run_times": {"this_property": ["r²SCAN+rVV10 single point with electric field gradients (24 atoms, 64 k-points): 25 s on 16 vCPUs (AMD EPYC).", "r²SCAN+rVV10 single point (24 atoms, 64 k-points): 49 s on 16 vCPUs (AMD EPYC).", "Together these used 20 vCPU-minutes."]}}